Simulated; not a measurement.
{"material": "amorphous SiO₂/largely crystalline HfO₂ with an oxide layer of 75% Po and 25% Ta", "family": "dipole layers between amorphous silica and largely crystalline hafnia", "design": {"dopant": "Po", "codopant": "Ta", "share": 25}, "added_cations_1e14_per_cm2": {"Po": 5.44, "Ta": 1.81}, "method": "Learned potentials made this structure. NEP89 quenched the two films, and PET-MAD relaxed them, and then, with every mass set to 25 u, melted the middle of the stack at 5000 K, held it at 3200 K for 4.5 ps, cooled it to 1400 K in 9 ps and then to 100 K, and relaxed it. r²SCAN at 500 eV (PAW, Γ point, dipole correction) then relaxed it for up to 12 steps, towards 0.12 eV/Å. Atoms tagged 0 stayed where the potentials put them, and those tagged 2 moved as one body. The undoped stacks' and crystalline oxides' values were calculated beforehand in the DFT code, with the same PAW files. A threshold shift is the vacuum step of a blank, which is the same stack with a layer of HfO₂, less this stack's.", "check_against_measurements": "This method missed its check: for six elements, differences between mean shifts were 0.32 V off, where 0.25 was allowed and predicting no change gives 0.44. That supports a large change's direction, and not its size. The other quantities are unchecked. No measured shift was compared for Po.", "limits": "There is no silicon channel, gate metal or fixed charge, and the layer was put at the interface by hand. The potentials have no explicit long-range electrostatics. PET-MAD's energies favour large dipoles more than r²SCAN's do, so it probably exaggerates differences between layers. The slab's free faces can set its gap. The melt's height is fixed by an assumed volume for each oxide, which the added thickness mostly repeats.", "note": "This is one small glass. Its step scatters from glass to glass by 0.6 to 1.2 V, depending on the layer, so only the mean of many is a prediction. A state's shares are as the DFT code divides it among the atoms, and another division would give other shares.", "zero_of_the_shifts": "The blank only adds HfO₂ to HfO₂, which should shift nothing, yet its vacuum step lies 0.26 ± 0.05 V from that of the stack with no layer, for an unknown cause. So the zero of these shifts is unsure by about that much, and those from the blank were mostly more negative than the measured ones.", "threshold_shift_of_all_cells_V": {"mean": -0.857, "standard_error": 0.063, "cells": 126, "mean_from_the_stack_with_no_layer": -0.587}, "r2SCAN": {"vacuum_step_hafnia_less_silica_eV": 0.807, "slab_gap_eV": 1.787, "highest_filled_state_shares": {"O": 0.95, "Si": 0.0, "Hf": 0.04, "Ta": 0.0, "Po": 0.0}, "lowest_empty_state_shares": {"O": 0.48, "Si": 0.01, "Hf": 0.02, "Ta": 0.0, "Po": 0.48}, "threshold_shift_V": -1.554, "largest_force_left_eV_per_angstrom": 0.183, "dopants": {"Po": {"effective_coordination_number": 3.41, "oxygen_bond_angstrom": 2.075, "share_of_its_oxygens_on_Si": 0.11, "share_of_its_oxygens_on_Hf": 0.78}, "Ta": {"effective_coordination_number": 4.81, "oxygen_bond_angstrom": 1.931, "share_of_its_oxygens_on_Si": 0.11, "share_of_its_oxygens_on_Hf": 0.78}}, "Si_O_Si_bridges": 43, "oxygens_on_one_Si": 11, "O_O_bonds": 0}, "structure_from_the_learned_potentials": {"cell_angstrom": [10.5, 10.5, 30.0], "elements": "O Si Si O Si Si O O O O O O O O Si Si O Si O O Si O Si O O O O O O O O O Si Si Si Si O Si O O O O O O O O O Si Si Si O O Si O Si Si Si O O Si O Si O O O O O O O O Si O O O O Hf O Hf Hf O O Hf O O Hf O O O O O O O O O Hf O O O O Hf Hf O Hf Hf Hf O O Hf O Hf O O Hf Hf Hf O Hf O Hf Hf O Hf O O O O O O O O O O O O Hf O O Hf O O Hf Hf O O Ta O O O Po Po O Po O O O O O Po Po O O Po Ta O O O O O O", "tags": "0011110101001001111010101000011110000011100111111000010001011110000010012121122121112112222211121212122112222122222112121111111221211112222112121111111111111111111111111", "positions_angstrom": [[3.792, 8.636, 7.84], [7.759, 6.128, 6.107], [9.797, 1.042, 9.543], [8.134, 0.924, 15.134], [10.438, 8.792, 9.064], [1.691, 10.339, 11.128], [2.529, 9.743, 5.911], [3.89, 5.024, 10.056], [0.84, 8.974, 7.714], [9.736, 7.357, 9.129], [9.82, 1.981, 8.243], [0.315, 0.647, 6.223], [0.693, 0.918, 10.326], [5.934, 2.507, 5.817], [5.158, 8.145, 8.582], [8.707, 1.294, 16.608], [4.244, 4.657, 18.808], [3.172, 1.221, 9.207], [4.224, 3.689, 20.906], [5.305, 6.587, 8.199], [1.587, 2.412, 13.04], [7.894, 6.068, 7.718], [6.298, 3.156, 11.61], [7.062, 10.428, 5.771], [6.284, 2.884, 9.998], [6.581, 5.103, 5.659], [7.075, 1.338, 7.969], [5.059, 8.904, 5.534], [7.426, 7.683, 5.698], [5.13, 8.326, 10.19], [0.915, 8.937, 10.395], [6.506, 0.319, 10.305], [8.046, 5.673, 11.496], [0.003, 4.905, 6.246], [1.467, 10.311, 6.996], [2.9, 5.617, 6.04], [6.392, 8.9, 7.839], [5.436, 4.038, 6.124], [4.734, 3.353, 11.941], [8.638, 8.484, 14.601], [8.723, 1.651, 10.564], [0.161, 3.307, 6.093], [8.515, 2.015, 5.92], [7.159, 4.436, 12.025], [2.318, 9.105, 12.269], [9.248, 5.971, 12.538], [2.948, 2.683, 9.836], [7.648, 0.777, 11.402], [6.097, 1.465, 9.214], [7.073, 1.446, 6.351], [10.377, 5.223, 7.845], [4.625, 1.343, 8.548], [3.629, 8.592, 6.204], [8.688, 5.194, 10.069], [6.535, 8.962, 6.2], [9.963, 1.967, 6.623], [4.356, 5.309, 8.464], [1.742, 0.866, 12.484], [9.2, 5.596, 5.525], [3.474, 3.667, 10.985], [3.114, 0.076, 10.345], [5.742, 7.847, 11.675], [9.378, 10.013, 9.11], [1.372, 5.433, 5.572], [4.016, 4.548, 5.453], [2.956, 5.472, 7.666], [5.168, 4.098, 7.74], [2.117, 0.875, 8.07], [1.457, 6.366, 12.651], [3.246, 7.139, 5.633], [9.157, 5.873, 8.698], [8.351, 10.181, 12.308], [4.167, 7.438, 24.547], [0.122, 6.594, 14.931], [0.67, 10.252, 24.502], [5.943, 10.396, 17.444], [4.012, 8.923, 21.004], [0.669, 3.632, 23.012], [4.17, 8.884, 23.025], [0.626, 3.408, 18.109], [5.921, 5.047, 22.53], [0.751, 5.372, 17.23], [9.575, 8.502, 18.814], [7.687, 9.1, 20.905], [4.168, 3.631, 23.014], [6.584, 4.226, 18.242], [5.362, 1.709, 17.021], [5.921, 10.297, 22.54], [0.668, 4.997, 24.487], [7.667, 10.251, 24.501], [7.671, 4.998, 24.487], [2.419, 5.046, 22.531], [7.542, 6.371, 19.867], [2.222, 2.13, 14.527], [4.891, 3.627, 17.145], [7.666, 2.194, 24.543], [0.723, 9.452, 20.858], [7.666, 7.438, 24.545], [9.368, 5.664, 17.722], [5.918, 6.294, 24.117], [7.406, 9.889, 14.098], [4.167, 2.192, 24.545], [0.669, 8.885, 23.027], [10.286, 4.794, 13.942], [2.588, 10.184, 20.388], [2.42, 2.517, 22.73], [9.419, 7.771, 22.735], [7.669, 8.885, 23.026], [9.418, 10.297, 22.545], [5.828, 8.667, 20.193], [5.918, 7.77, 22.734], [2.418, 10.298, 22.543], [9.418, 6.292, 24.117], [9.417, 1.05, 24.126], [2.418, 6.293, 24.117], [7.508, 3.684, 20.838], [1.433, 2.278, 16.445], [0.669, 2.194, 24.542], [9.395, 9.978, 20.361], [5.918, 1.046, 24.124], [4.559, 8.196, 17.294], [2.563, 3.508, 19.608], [0.979, 9.36, 14.748], [5.13, 10.263, 19.24], [0.729, 3.577, 20.786], [0.098, 2.982, 13.179], [2.497, 1.512, 19.772], [9.418, 2.518, 22.731], [4.173, 10.25, 24.499], [1.916, 5.496, 18.884], [4.17, 4.997, 24.487], [4.122, 5.73, 16.571], [3.406, 8.129, 14.747], [8.666, 4.598, 14.923], [3.561, 6.628, 18.329], [9.42, 5.046, 22.529], [5.917, 2.518, 22.731], [7.667, 3.633, 23.012], [2.419, 7.772, 22.735], [2.973, 2.966, 17.488], [5.87, 4.833, 20.224], [2.419, 1.048, 24.125], [5.932, 9.518, 15.517], [0.669, 7.438, 24.546], [8.168, 7.218, 18.405], [4.492, 6.915, 12.243], [2.298, 3.591, 12.11], [9.473, 1.363, 19.864], [2.896, 10.07, 14.382], [9.465, 3.37, 19.716], [10.333, 1.031, 16.693], [1.064, 9.123, 17.212], [6.011, 8.956, 12.788], [6.865, 8.573, 18.376], [7.882, 0.374, 17.66], [6.859, 1.837, 12.384], [8.532, 2.876, 17.011], [2.644, 7.244, 11.339], [5.155, 7.376, 15.571], [7.07, 6.962, 11.331], [7.247, 6.518, 16.776], [10.33, 8.001, 13.541], [7.681, 4.58, 16.522], [0.908, 4.141, 15.628], [2.384, 8.958, 18.764], [6.136, 4.153, 15.628], [1.75, 7.18, 17.026], [5.002, 6.794, 19.805], [2.431, 0.136, 16.424]]}, "structure_after_r2SCAN": {"cell_angstrom": [10.5, 10.5, 30.0], "elements": "O Si Si O Si Si O O O O O O O O Si Si O Si O O Si O Si O O O O O O O O O Si Si Si Si O Si O O O O O O O O O Si Si Si O O Si O Si Si Si O O Si O Si O O O O O O O O Si O O O O Hf O Hf Hf O O Hf O O Hf O O O O O O O O O Hf O O O O Hf Hf O Hf Hf Hf O O Hf O Hf O O Hf Hf Hf O Hf O Hf Hf O Hf O O O O O O O O O O O O Hf O O Hf O O Hf Hf O O Ta O O O Po Po O Po O O O O O Po Po O O Po Ta O O O O O O", "tags": "0011110101001001111010101000011110000011100111111000010001011110000010012121122121112112222211121212122112222122222112121111111221211112222112121111111111111111111111111", "positions_angstrom": [[3.792, 8.636, 7.84], [7.759, 6.128, 6.107], [9.75, 1.034, 9.527], [7.807, 1.298, 15.065], [10.434, 8.798, 9.061], [1.64, 10.444, 11.156], [2.529, 9.743, 5.911], [3.93, 5.042, 10.048], [0.84, 8.974, 7.714], [9.75, 7.353, 9.126], [9.82, 1.981, 8.243], [0.315, 0.647, 6.223], [0.643, 0.955, 10.295], [5.934, 2.507, 5.817], [5.158, 8.145, 8.582], [8.372, 1.646, 16.557], [3.884, 5.05, 18.72], [3.164, 1.246, 9.211], [3.812, 4.027, 20.788], [5.305, 6.587, 8.199], [1.448, 2.659, 12.985], [7.894, 6.068, 7.718], [6.251, 3.098, 11.631], [7.062, 10.428, 5.771], [6.267, 2.831, 10.023], [6.581, 5.103, 5.659], [7.075, 1.338, 7.969], [5.059, 8.904, 5.534], [7.426, 7.683, 5.698], [5.019, 8.342, 10.173], [0.889, 8.992, 10.386], [6.5, 0.254, 10.256], [7.894, 5.691, 11.471], [0.003, 4.905, 6.246], [1.467, 10.311, 6.996], [2.9, 5.617, 6.04], [6.392, 8.9, 7.839], [5.436, 4.038, 6.124], [4.684, 3.31, 11.937], [8.319, 8.929, 14.79], [8.674, 1.622, 10.56], [0.161, 3.307, 6.093], [8.515, 2.015, 5.92], [7.146, 4.359, 12.02], [2.14, 9.268, 12.336], [9.037, 6.171, 12.487], [2.93, 2.717, 9.82], [7.622, 0.7, 11.366], [6.092, 1.435, 9.208], [7.073, 1.446, 6.351], [10.377, 5.223, 7.845], [4.625, 1.343, 8.548], [3.629, 8.592, 6.204], [8.606, 5.232, 10.061], [6.535, 8.962, 6.2], [9.963, 1.967, 6.623], [4.356, 5.309, 8.464], [1.656, 1.102, 12.437], [9.2, 5.596, 5.525], [3.458, 3.719, 10.961], [3.08, 0.141, 10.383], [5.566, 7.887, 11.676], [9.346, 10.005, 9.089], [1.372, 5.433, 5.572], [4.016, 4.548, 5.453], [2.956, 5.472, 7.666], [5.168, 4.098, 7.74], [2.117, 0.875, 8.07], [1.215, 6.543, 12.918], [3.246, 7.139, 5.633], [9.157, 5.873, 8.698], [8.31, 10.158, 12.34], [3.721, 7.802, 24.433], [-0.33, 6.898, 15.04], [0.223, 10.616, 24.388], [5.587, 10.776, 17.346], [3.578, 9.344, 20.874], [0.223, 3.996, 22.898], [3.723, 9.248, 22.911], [0.23, 3.778, 17.965], [5.475, 5.411, 22.416], [0.349, 5.712, 17.129], [9.205, 8.855, 18.68], [7.268, 9.454, 20.783], [3.722, 3.995, 22.9], [6.222, 4.588, 18.117], [5.023, 2.076, 16.836], [5.475, 10.661, 22.426], [0.222, 5.362, 24.373], [7.22, 10.615, 24.387], [7.225, 5.363, 24.373], [1.973, 5.41, 22.417], [7.153, 6.698, 19.765], [1.977, 2.4, 14.509], [4.557, 4.007, 17.051], [7.22, 2.558, 24.429], [0.268, 9.834, 20.73], [7.22, 7.802, 24.431], [8.968, 5.976, 17.667], [5.472, 6.658, 24.003], [7.064, 10.259, 14.075], [3.72, 2.556, 24.431], [0.223, 9.25, 22.913], [10.128, 5.084, 13.896], [2.116, 10.59, 20.354], [1.973, 2.881, 22.616], [8.973, 8.135, 22.621], [7.222, 9.249, 22.912], [8.971, 10.662, 22.431], [5.399, 9.094, 20.11], [5.472, 8.135, 22.62], [1.972, 10.662, 22.428], [8.972, 6.656, 24.003], [8.971, 1.414, 24.012], [1.972, 6.657, 24.003], [7.107, 4.044, 20.707], [1.127, 2.617, 16.446], [0.222, 2.558, 24.427], [8.943, 10.387, 20.295], [5.472, 1.41, 24.01], [4.159, 8.56, 17.219], [2.154, 3.873, 19.56], [0.606, 9.735, 14.67], [4.813, 10.705, 19.132], [0.285, 3.953, 20.666], [-0.018, 3.306, 13.037], [1.987, 1.878, 19.632], [8.971, 2.883, 22.617], [3.726, 10.614, 24.385], [1.527, 5.837, 18.775], [3.723, 5.361, 24.373], [3.739, 6.077, 16.478], [3.04, 8.409, 14.716], [8.478, 4.835, 14.886], [3.171, 6.977, 18.281], [8.973, 5.41, 22.415], [5.47, 2.882, 22.616], [7.221, 3.997, 22.898], [1.973, 8.136, 22.621], [2.66, 3.305, 17.467], [5.461, 5.218, 20.164], [1.972, 1.412, 24.01], [5.54, 9.904, 15.38], [0.222, 7.802, 24.432], [7.766, 7.573, 18.316], [4.278, 7.058, 12.331], [2.257, 3.784, 12.046], [9.021, 1.756, 19.775], [2.566, 10.368, 14.486], [9.009, 3.759, 19.64], [9.99, 1.383, 16.631], [0.652, 9.434, 17.28], [5.916, 9.043, 12.713], [6.457, 8.906, 18.269], [7.533, 0.702, 17.575], [6.765, 1.72, 12.372], [8.148, 3.208, 16.983], [2.384, 7.342, 11.584], [4.775, 7.676, 15.538], [6.788, 6.864, 11.308], [6.896, 6.862, 16.659], [9.896, 8.336, 13.699], [7.365, 4.92, 16.417], [0.729, 4.482, 15.543], [1.982, 9.292, 18.752], [5.808, 4.543, 15.51], [1.345, 7.558, 16.988], [4.596, 7.188, 19.738], [2.077, 0.441, 16.436]]}, "run_times": ["melt and quench of 2 cells with the learned potential PET-MAD, 64 runs (169 atoms): 2,143 to 4,948 s each on 4 vCPUs (AMD EPYC, Intel Xeon).", "r²SCAN relaxation, 128 runs (169 atoms): 543 to 2,041 s each on 16 vCPUs (AMD EPYC, Intel Xeon).", "HSE06 single point, 4 runs (169 atoms): 779 to 1,603 s each on 16 vCPUs (AMD EPYC)."]}